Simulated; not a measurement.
{"formula": "Fe6CoAl", "space_group": "P4/mmm", "property": "orbital make-up of the electronic states", "method": {"name": "r²SCAN, with Löwdin's projections of the states", "program": "our DFT code", "known_error": "In our tests on 61 crystals, our DFT code and VASP agreed within 0.05 eV on a centre and 1 point on a share nine times in ten, but another choice of orbitals often changes a share by 10 to 60% of itself, and typically moves a centre by 0.1 eV, or by 0.3 for an early metal's d and 0.7 for a metal's p."}, "notes": ["Our DFT code projects the states on free atoms' orbitals, made orthogonal by Löwdin's method, and our own script averages over energy, so counts and shares are approximate.", "A shell's centre is the mean energy of the middle 80% of its filled states, over all its element's atoms, and its marks are the means around their 10% and 90% points. Its count includes its share of the bonds, so a formally empty shell has one too.", "Energies are from the Fermi level, and states are counted down to −12 eV, or −17 for Al 3p. A shell may have gaps between its marks, so its centre is a mean and needn't be a level. Weight in a distant band can pull a mark far out, and the centre too.", "Densities of states are of both spins, and are converged to about 5%, except beside narrow peaks and in dips. Those at the Fermi level are averaged over about 0.1 eV, so beside a steep edge they take in its tail.", "The rest of the states lies in shells that aren't named, such as most elements' outer s, or in no orbital, as between the atoms. Most metals' empty p shells aren't projected on, so their neighbours' counts and shares take in part of that weight.", "The remaining notes are on the crystal's structure and ground state.", "r²SCAN puts the magnetic metals Cr, Fe and Co too low in energy beside many of their compounds, so one that has been made can seem unstable, most of all where that element is among its competing phases.", "r²SCAN can give a metal moments that are too large, or that the real one lacks, and can choose the wrong order."], "values": {"filled_shells": {"Fe 3d": {"electrons_per_atom": 6.8, "centre_eV": -2.67, "lower_mark_eV": -4.7, "upper_mark_eV": -1.0}, "Co 3d": {"electrons_per_atom": 7.7, "centre_eV": -2.81, "lower_mark_eV": -4.8, "upper_mark_eV": -1.3}, "Al 3p": {"electrons_per_atom": 2.8, "centre_eV": -3.76, "lower_mark_eV": -6.5, "upper_mark_eV": -1.1}}, "states_at_the_fermi_level_per_eV_per_atom": 0.39, "mean_states_per_eV_per_atom_in_ranges_from_the_fermi_level": {"−1.5 to 0 eV": 0.96, "−0.3 to 0 eV": 0.31, "0 to 0.3 eV": 0.6, "0 to 1.5 eV": 0.68}, "shares_at_the_fermi_level_percent": {"Fe 3d": 70, "Al 3p": 7, "Co 3d": 4, "the rest": 19}, "states_at_the_fermi_level_per_eV_per_atom_of_its_element": {"Fe 3d": 0.37, "Co 3d": 0.12, "Al 3p": 0.22}}, "structure": {"cell": {"a": 4.067, "c": 5.734}, "sites": [["Fe", "1a", 0, 0, 0], ["Fe", "1d", 0.5, 0.5, 0.5], ["Fe", "4i", 0, 0.5, 0.2605], ["Co", "1b", 0, 0, 0.5], ["Al", "1c", 0.5, 0.5, 0]], "relaxed_in": "r²SCAN", "starting_structure": "a calculated one from the Open Quantum Materials Database"}, "ground_state": {"method": "r²SCAN", "program": "our DFT code", "energy_above_hull_meV_per_atom": 23, "magnetic_order": "ferromagnetic"}, "notes_on_the_results": {"notes": ["Within 1.5 eV of the Fermi level the density of states, per eV and atom and averaged over about 0.1 eV, is highest (1.63) at −1.25 eV. Within 1.5 eV of the Fermi level it is lowest (0.28) at −0.20 eV."]}, "run_times": {"this_property": ["Our DFT code, r²SCAN single point with density of states (8 atoms, 486 k-points, 3,072-point k-mesh for the density of states, spin-polarised): 30 s on 16 vCPUs (AMD EPYC)."]}}